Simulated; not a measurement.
{"formula": "NaAc3Co2O9", "space_group": "P321", "property": "altermagnetism and spin splitting", "method": {"name": "r²SCAN+U (U = 2.3 eV on Co)", "program": "dft", "known_error": "Its classing of a given order agreed with a second analysis for all 137 antiferromagnets in our tests, so it is as sure as the calculated order and structure."}, "notes": ["The values leave out spin–orbit coupling.", "The remaining notes are on the crystal's structure and ground state.", "In our tests on oxides, the gap in r²SCAN with a U missed measured ones by 0.5 eV on average, and was about as often too wide as too narrow.", "r²SCAN+U can choose the wrong magnetic order, or give one to a crystal that really has none.", "With a U, an order of the d orbitals can distort a crystal far more than it really does."], "structure": {"cell": {"a": 5.551, "c": 6.848}, "sites": [["Na", "1a", 0, 0, 0], ["Co", "2d", "1/3", "2/3", 0.3361], ["Ac", "1b", 0, 0, 0.5], ["Ac", "2d", "1/3", "2/3", 0.8331], ["O", "3f", 0.4941, 0, 0.5], ["O", "6g", 0.1756, 0.8175, 0.1844]], "relaxed_in": "r²SCAN+U (U = 2.3 eV on Co)", "starting_structure": "a calculated one from the Alexandria database"}, "values": {"is_altermagnet": false, "largest_spin_moment_within_a_sphere_μB": 1.03, "best_other_order_less_best_altermagnet_meV_per_magnetic_atom": -8.7}, "ground_state": {"method": "r²SCAN+U", "program": "dft", "energy_above_hull_meV_per_atom": 13, "magnetic_order": "antiferromagnetic"}, "notes_on_the_results": {"notes": ["In the calculated order, spins are parallel out to 5.55 Å, and opposed in all of the Co–Co pairs at 5.61 Å and in none at 6.79 Å. The real crystal's pattern can be another.", "It isn't an altermagnet, since a translation takes one spin's atoms to the other's, which makes the two spins' bands the same at every k-point. Of the orders that were searched, the best altermagnet lies 8.7 meV per Co higher. That compares the best order of each sort on the structure and k-points of the search's rougher runs, and so leaves out what each gains by relaxing.", "The remaining notes are on the crystal's structure and ground state.", "The crystal's structure is within 0.1 Å of space group P-3m1.", "The crystal's relaxation began in space group P-3m1 with 15 atoms in the primitive cell, and didn't keep that symmetry."]}}